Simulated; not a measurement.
{"material": "amorphous Pr₀.₈Zr₀.₂O₁.₆ on 4H-SiC", "family": "amorphous insulators on GaN and silicon carbide", "design": {"channel": "4H-SiC", "host": "Pr", "guest": "Zr", "share": 0.2, "nitrogen": 0}, "what": "one periodic stack of amorphous Pr₀.₈Zr₀.₂O₁.₆ and 4H-SiC(0001), with two interfaces", "formula": "Pr28Zr7C120H24O68Si120", "method": "Quenched from the melt with the learned potential PET-MAD, and partly relaxed in r²SCAN (our DFT code) with the channel's inner planes held. The barriers use this stack's line-up, HSE06 edges for the channel, and dielectric-dependent PBE0 edges for the vibrating glass. The channel is two mirrored halves, whose backs are capped with hydrogen and face each other across a gap.", "check_against_measurements": {"summary": "Barriers for holes were compared with 18 photoemission values from three groups, mostly of simple oxides on GaN. A change of insulator within one group's values was 0.63 eV off, against 1.03 eV for predicting no change, but among the metal oxides alone it was hardly better than predicting no change. Barriers for electrons failed the same check (1.6 eV off, no better than no change), and oxynitrides, the interface's own dipole and the other properties are unchecked.", "properties": {"barrier for holes": {"bar": "missed, with an error in a change of 0.63 eV, where 0.5 was allowed and predicting no change gives 1.03", "least_change_taken_as_resolved": "0.65 eV"}}, "failed": {"barrier for electrons": "an error in a change of 1.63 eV, against a bar of 0.50 and 1.60 for predicting no change"}}, "known_limit": "Against 12 measured cases on GaN and SiC, ten of this method's conduction edges were within about 0.8 eV, as often high as low. MgO's was about 3 eV too low, and that of an oxide of Al and Ti 1.5 eV too high. So a change in the barrier for electrons between insulators was no better than predicting none. Where our DFT code holds a lanthanide's 4f shell in the core, it uses pslibrary's PAW files with an added f projector. That projector was set by agreement with VASP, so a repeat in VASP isn't wholly independent.", "caveats": ["The learned potential treated Pr as La. DFT has Pr with its 4f shell in the core, so the edges leave out any 4f levels.", "By our own rule, a cell is partly crystallised if its cations' strongest Bragg peak is over half a perfect crystal's. Glassy ones have 0.15 to 0.4 of it, and some lie between.", "The hybrid's gaps of these glasses can miss those of real films by about 2 eV either way. Silica's is 9.9 eV against a measured 8.9 (Afanas'ev and Stesmans, 2000), and MgO's barriers on GaN are 2.3 eV for holes and 0.1 for electrons, against a measured 1.2 and 2.8 (Supardan and colleagues, 2019)."], "caution": "Some of these results are doubtful; see the notes after them.", "quench_ps": 13.8, "partly_crystallised": false, "strongest_bragg_peak_of_the_cations": 0.41, "barriers_ev": {"electrons": 0.644, "holes": 1.39}, "r2scan_gap_at_one_k_point_ev": 1.62, "largest_force_left_ev_angstrom": 0.181, "structure_from_learned_potential": {"lattice_angstrom": [[9.228, 5.328, 0.0], [-9.228, 5.328, 0.0], [0.0, 0.0, 47.374]], "sites_fractional": [["Si", 0.9959, 0.4939, 0.5793], ["Si", 0.1669, 0.8407, 0.5783], ["Si", 0.9969, 0.0006, 0.5799], ["Si", 0.1635, 0.3315, 0.5805], ["Si", 0.3269, 0.6663, 0.5798], ["Si", 0.3396, 0.1711, 0.5782], ["Si", 0.4982, 0.5017, 0.5786], ["Si", 0.6624, 0.8337, 0.5795], ["Si", 0.4941, 0.9972, 0.5765], ["Si", 0.6657, 0.3331, 0.5751], ["Si", 0.833, 0.6654, 0.5804], ["Si", 0.8276, 0.1642, 0.5781], ["C", 0.1616, 0.6668, 0.5661], ["C", 0.3322, 0.0027, 0.5639], ["C", 0.1668, 0.1668, 0.5665], ["C", 0.3294, 0.4993, 0.5663], ["C", 0.4958, 0.8296, 0.565], ["C", 0.5009, 0.3381, 0.564], ["C", 0.6669, 0.668, 0.5664], ["C", 0.83, 0.9988, 0.5656], ["C", 0.6635, 0.1649, 0.5642], ["C", 0.8343, 0.5015, 0.5652], ["C", 0.9961, 0.8336, 0.5659], ["C", 0.9976, 0.3299, 0.5655], ["Si", 0.1657, 0.6666, 0.5259], ["Si", 0.3327, 0.0003, 0.5248], ["Si", 0.1665, 0.1667, 0.5261], ["Si", 0.3323, 0.4997, 0.526], ["Si", 0.4991, 0.8319, 0.5254], ["Si", 0.5003, 0.3342, 0.5247], ["Si", 0.667, 0.6673, 0.526], ["Si", 0.8328, 0.9995, 0.5257], ["Si", 0.6664, 0.1666, 0.5247], ["Si", 0.8337, 0.5006, 0.5253], ["Si", 0.9989, 0.8332, 0.5259], ["Si", 0.0, 0.3327, 0.5256], ["C", 0.1667, 0.5, 0.5121], ["C", 0.3333, 0.8333, 0.5121], ["C", 0.1667, 1.0, 0.5121], ["C", 0.3333, 0.3333, 0.5121], ["C", 0.5, 0.6667, 0.5121], ["C", 0.5, 0.1667, 0.5121], ["C", 0.6667, 0.5, 0.5121], ["C", 0.8333, 0.8333, 0.5121], ["C", 0.6667, 1.0, 0.5121], ["C", 0.8333, 0.3333, 0.5121], ["C", 0.0, 0.6667, 0.5121], ["C", 0.0, 0.1667, 0.5121], ["Si", 0.1667, 0.5, 0.4722], ["Si", 0.3333, 0.8333, 0.4722], ["Si", 0.1667, 1.0, 0.4722], ["Si", 0.3333, 0.3333, 0.4722], ["Si", 0.5, 0.6667, 0.4722], ["Si", 0.5, 0.1667, 0.4722], ["Si", 0.6667, 0.5, 0.4722], ["Si", 0.8333, 0.8333, 0.4722], ["Si", 0.6667, 1.0, 0.4722], ["Si", 0.8333, 0.3333, 0.4722], ["Si", 0.0, 0.6667, 0.4722], ["Si", 0.0, 0.1667, 0.4722], ["C", 0.1667, 0.6667, 0.4589], ["C", 0.3333, 0.0, 0.4589], ["C", 0.1667, 0.1667, 0.4589], ["C", 0.3333, 0.5, 0.4589], ["C", 0.5, 0.8333, 0.4589], ["C", 0.5, 0.3333, 0.4589], ["C", 0.6667, 0.6667, 0.4589], ["C", 0.8333, 0.0, 0.4589], ["C", 0.6667, 0.1667, 0.4589], ["C", 0.8333, 0.5, 0.4589], ["C", 0.0, 0.8333, 0.4589], ["C", 0.0, 0.3333, 0.4589], ["Si", 0.1667, 0.6667, 0.419], ["Si", 0.3333, 0.0, 0.419], ["Si", 0.1667, 0.1667, 0.419], ["Si", 0.3333, 0.5, 0.419], ["Si", 0.5, 0.8333, 0.419], ["Si", 0.5, 0.3333, 0.419], ["Si", 0.6667, 0.6667, 0.419], ["Si", 0.8333, 0.0, 0.419], ["Si", 0.6667, 0.1667, 0.419], ["Si", 0.8333, 0.5, 0.419], ["Si", 0.0, 0.8333, 0.419], ["Si", 0.0, 0.3333, 0.419], ["C", 1.0, 0.5, 0.4058], ["C", 0.1667, 0.8333, 0.4058], ["C", 0.0, 0.0, 0.4058], ["C", 0.1667, 0.3333, 0.4058], ["C", 0.3333, 0.6667, 0.4058], ["C", 0.3333, 0.1667, 0.4058], ["C", 0.5, 0.5, 0.4058], ["C", 0.6667, 0.8333, 0.4058], ["C", 0.5, 1.0, 0.4058], ["C", 0.6667, 0.3333, 0.4058], ["C", 0.8333, 0.6667, 0.4058], ["C", 0.8333, 0.1667, 0.4058], ["Si", 1.0, 0.5, 0.3659], ["Si", 0.1667, 0.8333, 0.3659], ["Si", 0.0, 0.0, 0.3659], ["Si", 0.1667, 0.3333, 0.3659], ["Si", 0.3333, 0.6667, 0.3659], ["Si", 0.3333, 0.1667, 0.3659], ["Si", 0.5, 0.5, 0.3659], ["Si", 0.6667, 0.8333, 0.3659], ["Si", 0.5, 1.0, 0.3659], ["Si", 0.6667, 0.3333, 0.3659], ["Si", 0.8333, 0.6667, 0.3659], ["Si", 0.8333, 0.1667, 0.3659], ["C", 0.1667, 0.6667, 0.3526], ["C", 0.3333, 0.0, 0.3526], ["C", 0.1667, 0.1667, 0.3526], ["C", 0.3333, 0.5, 0.3526], ["C", 0.5, 0.8333, 0.3526], ["C", 0.5, 0.3333, 0.3526], ["C", 0.6667, 0.6667, 0.3526], ["C", 0.8333, 0.0, 0.3526], ["C", 0.6667, 0.1667, 0.3526], ["C", 0.8333, 0.5, 0.3526], ["C", 0.0, 0.8333, 0.3526], ["C", 0.0, 0.3333, 0.3526], ["H", 0.1667, 0.6667, 0.33], ["H", 0.3333, 0.0, 0.33], ["H", 0.1667, 0.1667, 0.33], ["H", 0.3333, 0.5, 0.33], ["H", 0.5, 0.8333, 0.33], ["H", 0.5, 0.3333, 0.33], ["H", 0.6667, 0.6667, 0.33], ["H", 0.8333, 0.0, 0.33], ["H", 0.6667, 0.1667, 0.33], ["H", 0.8333, 0.5, 0.33], ["H", 0.0, 0.8333, 0.33], ["H", 0.0, 0.3333, 0.33], ["Si", 0.0089, 0.5035, 1.0], ["Si", 0.17, 0.833, 0.9993], ["Si", 0.0007, 0.0091, 0.9996], ["Si", 0.1674, 0.3334, 0.0101], ["Si", 0.3343, 0.6621, 0.9998], ["Si", 0.334, 0.1681, 0.9989], ["Si", 0.5015, 0.4981, 1.0], ["Si", 0.6704, 0.8355, 0.9983], ["Si", 0.5036, 0.0018, 0.9979], ["Si", 0.6663, 0.3327, 0.9991], ["Si", 0.8359, 0.669, 0.997], ["Si", 0.8341, 0.1685, 0.9991], ["C", 0.1714, 0.6685, 0.0137], ["C", 0.3363, 0.002, 0.012], ["C", 0.1693, 0.1663, 0.0145], ["C", 0.3369, 0.5003, 0.0147], ["C", 0.5014, 0.833, 0.0118], ["C", 0.5003, 0.3324, 0.0131], ["C", 0.6688, 0.6673, 0.0119], ["C", 0.8331, 0.0022, 0.0131], ["C", 0.6679, 0.1673, 0.0127], ["C", 0.837, 0.502, 0.0115], ["C", 0.0017, 0.8374, 0.0114], ["C", 0.9991, 0.3331, 0.0142], ["Si", 0.1676, 0.6676, 0.0532], ["Si", 0.3344, 0.0005, 0.0525], ["Si", 0.1672, 0.1656, 0.0544], ["Si", 0.3348, 0.5009, 0.0545], ["Si", 0.5004, 0.8338, 0.0524], ["Si", 0.5003, 0.3329, 0.053], ["Si", 0.6677, 0.667, 0.0524], ["Si", 0.8325, 0.9998, 0.0529], ["Si", 0.6664, 0.1663, 0.0527], ["Si", 0.8339, 0.5009, 0.0523], ["Si", 0.9997, 0.8336, 0.0522], ["Si", 0.9987, 0.3331, 0.0543], ["C", 0.1667, 0.5, 0.0663], ["C", 0.3333, 0.8333, 0.0663], ["C", 0.1667, 1.0, 0.0663], ["C", 0.3333, 0.3333, 0.0663], ["C", 0.5, 0.6667, 0.0663], ["C", 0.5, 0.1667, 0.0663], ["C", 0.6667, 0.5, 0.0663], ["C", 0.8333, 0.8333, 0.0663], ["C", 0.6667, 1.0, 0.0663], ["C", 0.8333, 0.3333, 0.0663], ["C", 0.0, 0.6667, 0.0663], ["C", 0.0, 0.1667, 0.0663], ["Si", 0.1667, 0.5, 0.1063], ["Si", 0.3333, 0.8333, 0.1063], ["Si", 0.1667, 1.0, 0.1063], ["Si", 0.3333, 0.3333, 0.1063], ["Si", 0.5, 0.6667, 0.1063], ["Si", 0.5, 0.1667, 0.1063], ["Si", 0.6667, 0.5, 0.1063], ["Si", 0.8333, 0.8333, 0.1063], ["Si", 0.6667, 1.0, 0.1063], ["Si", 0.8333, 0.3333, 0.1063], ["Si", 0.0, 0.6667, 0.1063], ["Si", 0.0, 0.1667, 0.1063], ["C", 0.1667, 0.6667, 0.1196], ["C", 0.3333, 0.0, 0.1196], ["C", 0.1667, 0.1667, 0.1196], ["C", 0.3333, 0.5, 0.1196], ["C", 0.5, 0.8333, 0.1196], ["C", 0.5, 0.3333, 0.1196], ["C", 0.6667, 0.6667, 0.1196], ["C", 0.8333, 0.0, 0.1196], ["C", 0.6667, 0.1667, 0.1196], ["C", 0.8333, 0.5, 0.1196], ["C", 0.0, 0.8333, 0.1196], ["C", 0.0, 0.3333, 0.1196], ["Si", 0.1667, 0.6667, 0.1595], ["Si", 0.3333, 0.0, 0.1595], ["Si", 0.1667, 0.1667, 0.1595], ["Si", 0.3333, 0.5, 0.1595], ["Si", 0.5, 0.8333, 0.1595], ["Si", 0.5, 0.3333, 0.1595], ["Si", 0.6667, 0.6667, 0.1595], ["Si", 0.8333, 0.0, 0.1595], ["Si", 0.6667, 0.1667, 0.1595], ["Si", 0.8333, 0.5, 0.1595], ["Si", 0.0, 0.8333, 0.1595], ["Si", 0.0, 0.3333, 0.1595], ["C", 1.0, 0.5, 0.1726], ["C", 0.1667, 0.8333, 0.1726], ["C", 0.0, 0.0, 0.1726], ["C", 0.1667, 0.3333, 0.1726], ["C", 0.3333, 0.6667, 0.1726], ["C", 0.3333, 0.1667, 0.1726], ["C", 0.5, 0.5, 0.1726], ["C", 0.6667, 0.8333, 0.1726], ["C", 0.5, 1.0, 0.1726], ["C", 0.6667, 0.3333, 0.1726], ["C", 0.8333, 0.6667, 0.1726], ["C", 0.8333, 0.1667, 0.1726], ["Si", 1.0, 0.5, 0.2126], ["Si", 0.1667, 0.8333, 0.2126], ["Si", 0.0, 0.0, 0.2126], ["Si", 0.1667, 0.3333, 0.2126], ["Si", 0.3333, 0.6667, 0.2126], ["Si", 0.3333, 0.1667, 0.2126], ["Si", 0.5, 0.5, 0.2126], ["Si", 0.6667, 0.8333, 0.2126], ["Si", 0.5, 1.0, 0.2126], ["Si", 0.6667, 0.3333, 0.2126], ["Si", 0.8333, 0.6667, 0.2126], ["Si", 0.8333, 0.1667, 0.2126], ["C", 0.1667, 0.6667, 0.2259], ["C", 0.3333, 0.0, 0.2259], ["C", 0.1667, 0.1667, 0.2259], ["C", 0.3333, 0.5, 0.2259], ["C", 0.5, 0.8333, 0.2259], ["C", 0.5, 0.3333, 0.2259], ["C", 0.6667, 0.6667, 0.2259], ["C", 0.8333, 0.0, 0.2259], ["C", 0.6667, 0.1667, 0.2259], ["C", 0.8333, 0.5, 0.2259], ["C", 0.0, 0.8333, 0.2259], ["C", 0.0, 0.3333, 0.2259], ["H", 0.1667, 0.6667, 0.2485], ["H", 0.3333, 0.0, 0.2485], ["H", 0.1667, 0.1667, 0.2485], ["H", 0.3333, 0.5, 0.2485], ["H", 0.5, 0.8333, 0.2485], ["H", 0.5, 0.3333, 0.2485], ["H", 0.6667, 0.6667, 0.2485], ["H", 0.8333, 0.0, 0.2485], ["H", 0.6667, 0.1667, 0.2485], ["H", 0.8333, 0.5, 0.2485], ["H", 0.0, 0.8333, 0.2485], ["H", 0.0, 0.3333, 0.2485], ["Zr", 0.9057, 0.4882, 0.7055], ["O", 0.3708, 0.9943, 0.7082], ["Pr", 0.8635, 0.8127, 0.759], ["O", 0.7734, 0.8034, 0.8047], ["O", 0.3752, 0.3778, 0.9129], ["O", 0.5061, 0.284, 0.731], ["Pr", 0.6833, 0.9733, 0.7919], ["O", 0.3297, 0.6315, 0.966], ["O", 0.499, 0.5008, 0.6132], ["O", 0.0937, 0.6575, 0.6933], ["Pr", 0.2049, 0.112, 0.6468], ["Pr", 0.1168, 0.869, 0.7124], ["O", 0.6635, 0.1198, 0.7145], ["O", 0.8428, 0.181, 0.9649], ["Pr", 0.886, 0.2413, 0.8727], ["Pr", 0.405, 0.5784, 0.6489], ["O", 0.8329, 0.6544, 0.6152], ["O", 0.1854, 0.4778, 0.7806], ["O", 0.9458, 0.3914, 0.6704], ["Zr", 0.739, 0.0214, 0.9324], ["O", 0.8776, 0.0313, 0.9038], ["Pr", 0.4391, 0.0859, 0.7587], ["O", 0.8366, 0.6741, 0.9621], ["Pr", 0.6187, 0.3923, 0.6389], ["O", 0.9617, 0.5097, 0.8876], ["O", 0.8118, 0.0525, 0.6636], ["Pr", 0.901, 0.1376, 0.7161], ["O", 0.2663, 0.9496, 0.911], ["O", 0.4902, 0.8211, 0.6643], ["O", 0.034, 0.4969, 0.9666], ["Pr", 0.881, 0.8965, 0.8556], ["O", 0.9268, 0.1728, 0.7796], ["O", 0.9251, 0.7721, 0.896], ["O", 0.0133, 0.0482, 0.9661], ["O", 0.6159, 0.6158, 0.6693], ["O", 0.0978, 0.2309, 0.6704], ["O", 0.7065, 0.1744, 0.9139], ["Zr", 0.9722, 0.2625, 0.6444], ["O", 0.0943, 0.3499, 0.9087], ["O", 0.9847, 0.4748, 0.6136], ["Pr", 0.1417, 0.7533, 0.8768], ["O", 0.0867, 0.3301, 0.8419], ["O", 0.3135, 0.6615, 0.6142], ["O", 0.6299, 0.6764, 0.8581], ["O", 0.4747, 0.7212, 0.8105], ["O", 0.9917, 0.0037, 0.6144], ["Pr", 0.206, 0.3446, 0.9465], ["O", 0.7141, 0.2934, 0.856], ["O", 0.4259, 0.2768, 0.6708], ["O", 0.0483, 0.8654, 0.6643], ["O", 0.4911, 0.9913, 0.6101], ["Zr", 0.3814, 0.6324, 0.7696], ["O", 0.7437, 0.0136, 0.843], ["Pr", 0.8244, 0.8265, 0.6493], ["Pr", 0.7803, 0.5347, 0.8662], ["O", 0.5091, 0.0022, 0.9631], ["O", 0.334, 0.1407, 0.7941], ["O", 0.1533, 0.3265, 0.6154], ["Pr", 0.9253, 0.3734, 0.7833], ["O", 0.4284, 0.846, 0.7623], ["Zr", 0.6196, 0.9971, 0.6406], ["Pr", 0.0987, 0.6801, 0.6424], ["O", 0.1749, 0.8626, 0.6121], ["Pr", 0.6288, 0.6289, 0.9302], ["Pr", 0.5279, 0.2385, 0.8272], ["Zr", 0.5858, 0.5997, 0.8157], ["O", 0.3992, 0.4016, 0.8312], ["O", 0.6577, 0.8393, 0.6144], ["O", 0.9313, 0.3771, 0.7361], ["O", 0.5706, 0.8494, 0.912], ["Pr", 0.3515, 0.8022, 0.9343], ["O", 0.0819, 0.0354, 0.8287], ["O", 0.8452, 0.6305, 0.7265], ["O", 0.3181, 0.1735, 0.9645], ["O", 0.6823, 0.8448, 0.9636], ["O", 0.4846, 0.4892, 0.9659], ["O", 0.6423, 0.1766, 0.7894], ["O", 0.6718, 0.453, 0.9118], ["Pr", 0.513, 0.843, 0.8597], ["O", 0.4145, 0.6162, 0.7263], ["O", 0.1729, 0.8239, 0.9651], ["O", 0.8105, 0.1569, 0.6126], ["Pr", 0.2825, 0.4444, 0.8734], ["O", 0.6053, 0.1656, 0.6556], ["Zr", 0.5403, 0.1927, 0.6945], ["Pr", 0.1693, 0.892, 0.81], ["Pr", 0.0469, 0.9015, 0.9353], ["O", 0.6552, 0.3273, 0.9649], ["O", 0.532, 0.5653, 0.772], ["Pr", 0.5125, 0.8603, 0.7141], ["O", 0.9861, 0.9844, 0.7218], ["O", 0.9903, 0.7319, 0.8404], ["O", 0.1086, 0.8658, 0.7628], ["O", 0.3504, 0.9198, 0.8434], ["O", 0.7076, 0.4145, 0.6878], ["O", 0.3082, 0.6708, 0.8846], ["O", 0.3715, 0.1929, 0.6117], ["Pr", 0.5771, 0.5142, 0.7182], ["Pr", 0.8636, 0.4169, 0.9333], ["O", 0.7185, 0.9108, 0.7438], ["Pr", 0.4837, 0.2172, 0.9277], ["Pr", 0.1782, 0.2526, 0.8047], ["O", 0.6868, 0.4816, 0.817]]}, "structure_after_r2scan": {"lattice_angstrom": [[9.228, 5.328, 0.0], [-9.228, 5.328, 0.0], [0.0, 0.0, 47.374]], "sites_fractional": [["Si", 0.0011, 0.4949, 0.5788], ["Si", 0.1673, 0.8371, 0.5786], ["Si", 0.9955, 0.9972, 0.5797], ["Si", 0.1613, 0.3274, 0.5791], ["Si", 0.3278, 0.6652, 0.5803], ["Si", 0.335, 0.1662, 0.5794], ["Si", 0.4963, 0.5023, 0.5797], ["Si", 0.6644, 0.8368, 0.5795], ["Si", 0.4936, 0.9952, 0.5774], ["Si", 0.6654, 0.3316, 0.5699], ["Si", 0.8323, 0.6664, 0.5812], ["Si", 0.831, 0.1663, 0.5781], ["C", 0.1635, 0.6659, 0.5658], ["C", 0.3327, 0.0014, 0.5645], ["C", 0.1658, 0.1635, 0.566], ["C", 0.3292, 0.4978, 0.5662], ["C", 0.4961, 0.8298, 0.5653], ["C", 0.4995, 0.336, 0.5653], ["C", 0.6661, 0.6677, 0.5671], ["C", 0.8311, 0.0005, 0.5653], ["C", 0.6636, 0.1639, 0.5643], ["C", 0.834, 0.5003, 0.5662], ["C", 0.9961, 0.8307, 0.566], ["C", 0.9977, 0.3304, 0.5647], ["Si", 0.1666, 0.6663, 0.5259], ["Si", 0.3324, 0.9997, 0.5253], ["Si", 0.1661, 0.1653, 0.526], ["Si", 0.3326, 0.5002, 0.5261], ["Si", 0.4986, 0.8316, 0.5257], ["Si", 0.4991, 0.3338, 0.5246], ["Si", 0.6669, 0.6678, 0.5264], ["Si", 0.8335, 0.0001, 0.5257], ["Si", 0.6661, 0.1654, 0.5242], ["Si", 0.8344, 0.5013, 0.5249], ["Si", 0.9987, 0.8329, 0.5261], ["Si", 0.0004, 0.3327, 0.5253], ["C", 0.1667, 0.5, 0.5121], ["C", 0.3333, 0.8333, 0.5121], ["C", 0.1667, 1.0, 0.5121], ["C", 0.3333, 0.3333, 0.5121], ["C", 0.5, 0.6667, 0.5121], ["C", 0.5, 0.1667, 0.5121], ["C", 0.6667, 0.5, 0.5121], ["C", 0.8333, 0.8333, 0.5121], ["C", 0.6667, 1.0, 0.5121], ["C", 0.8333, 0.3333, 0.5121], ["C", 0.0, 0.6667, 0.5121], ["C", 0.0, 0.1667, 0.5121], ["Si", 0.1667, 0.5, 0.4722], ["Si", 0.3333, 0.8333, 0.4722], ["Si", 0.1667, 1.0, 0.4722], ["Si", 0.3333, 0.3333, 0.4722], ["Si", 0.5, 0.6667, 0.4722], ["Si", 0.5, 0.1667, 0.4722], ["Si", 0.6667, 0.5, 0.4722], ["Si", 0.8333, 0.8333, 0.4722], ["Si", 0.6667, 1.0, 0.4722], ["Si", 0.8333, 0.3333, 0.4722], ["Si", 0.0, 0.6667, 0.4722], ["Si", 0.0, 0.1667, 0.4722], ["C", 0.1667, 0.6667, 0.4589], ["C", 0.3333, 0.0, 0.4589], ["C", 0.1667, 0.1667, 0.4589], ["C", 0.3333, 0.5, 0.4589], ["C", 0.5, 0.8333, 0.4589], ["C", 0.5, 0.3333, 0.4589], ["C", 0.6667, 0.6667, 0.4589], ["C", 0.8333, 0.0, 0.4589], ["C", 0.6667, 0.1667, 0.4589], ["C", 0.8333, 0.5, 0.4589], ["C", 0.0, 0.8333, 0.4589], ["C", 0.0, 0.3333, 0.4589], ["Si", 0.1667, 0.6667, 0.419], ["Si", 0.3333, 0.0, 0.419], ["Si", 0.1667, 0.1667, 0.419], ["Si", 0.3333, 0.5, 0.419], ["Si", 0.5, 0.8333, 0.419], ["Si", 0.5, 0.3333, 0.419], ["Si", 0.6667, 0.6667, 0.419], ["Si", 0.8333, 0.0, 0.419], ["Si", 0.6667, 0.1667, 0.419], ["Si", 0.8333, 0.5, 0.419], ["Si", 0.0, 0.8333, 0.419], ["Si", 0.0, 0.3333, 0.419], ["C", 1.0, 0.5, 0.4058], ["C", 0.1667, 0.8333, 0.4058], ["C", 0.0, 0.0, 0.4058], ["C", 0.1667, 0.3333, 0.4058], ["C", 0.3333, 0.6667, 0.4058], ["C", 0.3333, 0.1667, 0.4058], ["C", 0.5, 0.5, 0.4058], ["C", 0.6667, 0.8333, 0.4058], ["C", 0.5, 1.0, 0.4058], ["C", 0.6667, 0.3333, 0.4058], ["C", 0.8333, 0.6667, 0.4058], ["C", 0.8333, 0.1667, 0.4058], ["Si", 1.0, 0.5, 0.3659], ["Si", 0.1667, 0.8333, 0.3659], ["Si", 0.0, 0.0, 0.3659], ["Si", 0.1667, 0.3333, 0.3659], ["Si", 0.3333, 0.6667, 0.3659], ["Si", 0.3333, 0.1667, 0.3659], ["Si", 0.5, 0.5, 0.3659], ["Si", 0.6667, 0.8333, 0.3659], ["Si", 0.5, 1.0, 0.3659], ["Si", 0.6667, 0.3333, 0.3659], ["Si", 0.8333, 0.6667, 0.3659], ["Si", 0.8333, 0.1667, 0.3659], ["C", 0.1667, 0.6667, 0.3526], ["C", 0.3333, 0.0, 0.3526], ["C", 0.1667, 0.1667, 0.3526], ["C", 0.3333, 0.5, 0.3526], ["C", 0.5, 0.8333, 0.3526], ["C", 0.5, 0.3333, 0.3526], ["C", 0.6667, 0.6667, 0.3526], ["C", 0.8333, 0.0, 0.3526], ["C", 0.6667, 0.1667, 0.3526], ["C", 0.8333, 0.5, 0.3526], ["C", 0.0, 0.8333, 0.3526], ["C", 0.0, 0.3333, 0.3526], ["H", 0.1667, 0.6667, 0.33], ["H", 0.3333, 0.0, 0.33], ["H", 0.1667, 0.1667, 0.33], ["H", 0.3333, 0.5, 0.33], ["H", 0.5, 0.8333, 0.33], ["H", 0.5, 0.3333, 0.33], ["H", 0.6667, 0.6667, 0.33], ["H", 0.8333, 0.0, 0.33], ["H", 0.6667, 0.1667, 0.33], ["H", 0.8333, 0.5, 0.33], ["H", 0.0, 0.8333, 0.33], ["H", 0.0, 0.3333, 0.33], ["Si", 0.0067, 0.5039, 0.9999], ["Si", 0.1697, 0.8318, 0.9997], ["Si", 0.0007, 0.0087, 0.9995], ["Si", 0.167, 0.3339, 0.0113], ["Si", 0.3319, 0.6606, 0.9999], ["Si", 0.3347, 0.1668, 0.999], ["Si", 0.5002, 0.496, 0.9988], ["Si", 0.6698, 0.8348, 0.9986], ["Si", 0.5024, 0.9994, 0.9977], ["Si", 0.6657, 0.3315, 0.999], ["Si", 0.8356, 0.6688, 0.9977], ["Si", 0.8329, 0.1668, 0.9991], ["C", 0.1698, 0.6673, 0.014], ["C", 0.336, 0.0009, 0.0122], ["C", 0.1691, 0.1672, 0.0144], ["C", 0.3365, 0.4991, 0.0145], ["C", 0.5005, 0.8315, 0.0119], ["C", 0.5003, 0.3321, 0.013], ["C", 0.6672, 0.6659, 0.0118], ["C", 0.8333, 0.0016, 0.0132], ["C", 0.6671, 0.1659, 0.0126], ["C", 0.8355, 0.5012, 0.0118], ["C", 0.0021, 0.8376, 0.0116], ["C", 0.9988, 0.3329, 0.014], ["Si", 0.1673, 0.6676, 0.0531], ["Si", 0.3348, 0.0004, 0.0523], ["Si", 0.1672, 0.1655, 0.0544], ["Si", 0.3352, 0.501, 0.0545], ["Si", 0.5, 0.8336, 0.0522], ["Si", 0.5006, 0.3329, 0.0526], ["Si", 0.6671, 0.6663, 0.0521], ["Si", 0.8323, 0.9994, 0.0528], ["Si", 0.6659, 0.1656, 0.0524], ["Si", 0.8336, 0.5009, 0.0522], ["Si", 0.9996, 0.8337, 0.0522], ["Si", 0.9981, 0.3329, 0.0543], ["C", 0.1667, 0.5, 0.0663], ["C", 0.3333, 0.8333, 0.0663], ["C", 0.1667, 1.0, 0.0663], ["C", 0.3333, 0.3333, 0.0663], ["C", 0.5, 0.6667, 0.0663], ["C", 0.5, 0.1667, 0.0663], ["C", 0.6667, 0.5, 0.0663], ["C", 0.8333, 0.8333, 0.0663], ["C", 0.6667, 1.0, 0.0663], ["C", 0.8333, 0.3333, 0.0663], ["C", 0.0, 0.6667, 0.0663], ["C", 0.0, 0.1667, 0.0663], ["Si", 0.1667, 0.5, 0.1063], ["Si", 0.3333, 0.8333, 0.1063], ["Si", 0.1667, 1.0, 0.1063], ["Si", 0.3333, 0.3333, 0.1063], ["Si", 0.5, 0.6667, 0.1063], ["Si", 0.5, 0.1667, 0.1063], ["Si", 0.6667, 0.5, 0.1063], ["Si", 0.8333, 0.8333, 0.1063], ["Si", 0.6667, 1.0, 0.1063], ["Si", 0.8333, 0.3333, 0.1063], ["Si", 0.0, 0.6667, 0.1063], ["Si", 0.0, 0.1667, 0.1063], ["C", 0.1667, 0.6667, 0.1196], ["C", 0.3333, 0.0, 0.1196], ["C", 0.1667, 0.1667, 0.1196], ["C", 0.3333, 0.5, 0.1196], ["C", 0.5, 0.8333, 0.1196], ["C", 0.5, 0.3333, 0.1196], ["C", 0.6667, 0.6667, 0.1196], ["C", 0.8333, 0.0, 0.1196], ["C", 0.6667, 0.1667, 0.1196], ["C", 0.8333, 0.5, 0.1196], ["C", 0.0, 0.8333, 0.1196], ["C", 0.0, 0.3333, 0.1196], ["Si", 0.1667, 0.6667, 0.1595], ["Si", 0.3333, 0.0, 0.1595], ["Si", 0.1667, 0.1667, 0.1595], ["Si", 0.3333, 0.5, 0.1595], ["Si", 0.5, 0.8333, 0.1595], ["Si", 0.5, 0.3333, 0.1595], ["Si", 0.6667, 0.6667, 0.1595], ["Si", 0.8333, 0.0, 0.1595], ["Si", 0.6667, 0.1667, 0.1595], ["Si", 0.8333, 0.5, 0.1595], ["Si", 0.0, 0.8333, 0.1595], ["Si", 0.0, 0.3333, 0.1595], ["C", 1.0, 0.5, 0.1726], ["C", 0.1667, 0.8333, 0.1726], ["C", 0.0, 0.0, 0.1726], ["C", 0.1667, 0.3333, 0.1726], ["C", 0.3333, 0.6667, 0.1726], ["C", 0.3333, 0.1667, 0.1726], ["C", 0.5, 0.5, 0.1726], ["C", 0.6667, 0.8333, 0.1726], ["C", 0.5, 1.0, 0.1726], ["C", 0.6667, 0.3333, 0.1726], ["C", 0.8333, 0.6667, 0.1726], ["C", 0.8333, 0.1667, 0.1726], ["Si", 1.0, 0.5, 0.2126], ["Si", 0.1667, 0.8333, 0.2126], ["Si", 0.0, 0.0, 0.2126], ["Si", 0.1667, 0.3333, 0.2126], ["Si", 0.3333, 0.6667, 0.2126], ["Si", 0.3333, 0.1667, 0.2126], ["Si", 0.5, 0.5, 0.2126], ["Si", 0.6667, 0.8333, 0.2126], ["Si", 0.5, 1.0, 0.2126], ["Si", 0.6667, 0.3333, 0.2126], ["Si", 0.8333, 0.6667, 0.2126], ["Si", 0.8333, 0.1667, 0.2126], ["C", 0.1667, 0.6667, 0.2259], ["C", 0.3333, 0.0, 0.2259], ["C", 0.1667, 0.1667, 0.2259], ["C", 0.3333, 0.5, 0.2259], ["C", 0.5, 0.8333, 0.2259], ["C", 0.5, 0.3333, 0.2259], ["C", 0.6667, 0.6667, 0.2259], ["C", 0.8333, 0.0, 0.2259], ["C", 0.6667, 0.1667, 0.2259], ["C", 0.8333, 0.5, 0.2259], ["C", 0.0, 0.8333, 0.2259], ["C", 0.0, 0.3333, 0.2259], ["H", 0.1667, 0.6667, 0.2485], ["H", 0.3333, 0.0, 0.2485], ["H", 0.1667, 0.1667, 0.2485], ["H", 0.3333, 0.5, 0.2485], ["H", 0.5, 0.8333, 0.2485], ["H", 0.5, 0.3333, 0.2485], ["H", 0.6667, 0.6667, 0.2485], ["H", 0.8333, 0.0, 0.2485], ["H", 0.6667, 0.1667, 0.2485], ["H", 0.8333, 0.5, 0.2485], ["H", 0.0, 0.8333, 0.2485], ["H", 0.0, 0.3333, 0.2485], ["Zr", 0.8849, 0.4907, 0.706], ["O", 0.348, 0.9764, 0.7108], ["Pr", 0.8438, 0.8079, 0.7588], ["O", 0.7641, 0.8038, 0.8052], ["O", 0.3232, 0.3196, 0.9109], ["O", 0.4696, 0.2629, 0.733], ["Pr", 0.6611, 0.9633, 0.7929], ["O", 0.3232, 0.6272, 0.9663], ["O", 0.4936, 0.497, 0.6142], ["O", 0.0716, 0.6631, 0.6934], ["Pr", 0.1807, 0.1393, 0.6459], ["Pr", 0.0987, 0.8727, 0.7127], ["O", 0.6369, 0.1064, 0.7164], ["O", 0.8429, 0.1775, 0.9648], ["Pr", 0.8428, 0.2247, 0.8718], ["Pr", 0.388, 0.5684, 0.6503], ["O", 0.833, 0.6538, 0.6165], ["O", 0.1724, 0.4681, 0.7815], ["O", 0.9072, 0.4207, 0.6657], ["Zr", 0.7271, 0.0175, 0.9326], ["O", 0.8609, 0.0336, 0.9022], ["Pr", 0.4064, 0.0635, 0.7609], ["O", 0.8398, 0.679, 0.9629], ["Pr", 0.6001, 0.3875, 0.6434], ["O", 0.9364, 0.4925, 0.8859], ["O", 0.8461, 0.092, 0.6633], ["Pr", 0.867, 0.1271, 0.7229], ["O", 0.2399, 0.9174, 0.9101], ["O", 0.5341, 0.8329, 0.6658], ["O", 0.0259, 0.4974, 0.9665], ["Pr", 0.8592, 0.8931, 0.8592], ["O", 0.9062, 0.1571, 0.7769], ["O", 0.8757, 0.7553, 0.9016], ["O", 0.0171, 0.0491, 0.9658], ["O", 0.6075, 0.5951, 0.669], ["O", 0.1535, 0.3497, 0.6656], ["O", 0.6898, 0.1679, 0.9154], ["Zr", 0.9769, 0.3058, 0.6437], ["O", 0.06, 0.3404, 0.9113], ["O", 0.9941, 0.4789, 0.6132], ["Pr", 0.1228, 0.7327, 0.8766], ["O", 0.0512, 0.3203, 0.8417], ["O", 0.3168, 0.659, 0.6145], ["O", 0.617, 0.6714, 0.8583], ["O", 0.4648, 0.7165, 0.811], ["O", 0.9856, 0.9922, 0.6138], ["Pr", 0.1886, 0.3209, 0.9467], ["O", 0.6539, 0.2718, 0.8617], ["O", 0.4005, 0.2615, 0.6724], ["O", 0.0364, 0.8878, 0.6648], ["O", 0.5026, 0.9989, 0.6111], ["Zr", 0.3686, 0.6252, 0.7698], ["O", 0.7122, 0.0036, 0.8438], ["Pr", 0.8041, 0.826, 0.6499], ["Pr", 0.7539, 0.5255, 0.8684], ["O", 0.5069, 0.9952, 0.9629], ["O", 0.3033, 0.1266, 0.7962], ["O", 0.1423, 0.312, 0.6134], ["Pr", 0.9136, 0.3637, 0.7833], ["O", 0.4127, 0.8362, 0.7639], ["Zr", 0.636, 0.0151, 0.6415], ["Pr", 0.0556, 0.6821, 0.6433], ["O", 0.1774, 0.853, 0.6122], ["Pr", 0.6457, 0.6471, 0.9309], ["Pr", 0.5143, 0.2486, 0.8246], ["Zr", 0.5793, 0.6006, 0.816], ["O", 0.3849, 0.4006, 0.8305], ["O", 0.6663, 0.851, 0.614], ["O", 0.9144, 0.3768, 0.7357], ["O", 0.564, 0.8381, 0.9124], ["Pr", 0.3451, 0.7944, 0.9345], ["O", 0.0636, 0.0402, 0.8333], ["O", 0.822, 0.6272, 0.7269], ["O", 0.316, 0.1686, 0.9649], ["O", 0.6852, 0.8465, 0.9641], ["O", 0.4818, 0.4864, 0.9647], ["O", 0.622, 0.1671, 0.7902], ["O", 0.6563, 0.4485, 0.9139], ["Pr", 0.4845, 0.8158, 0.8589], ["O", 0.3956, 0.6057, 0.7269], ["O", 0.1727, 0.8212, 0.9656], ["O", 0.8154, 0.1703, 0.6125], ["Pr", 0.2367, 0.4167, 0.8755], ["O", 0.5943, 0.1621, 0.6581], ["Zr", 0.5128, 0.1781, 0.697], ["Pr", 0.1321, 0.8884, 0.8128], ["Pr", 0.0411, 0.8892, 0.9366], ["O", 0.6564, 0.3248, 0.9649], ["O", 0.5291, 0.5681, 0.7718], ["Pr", 0.4884, 0.8497, 0.7145], ["O", 0.9702, 0.9866, 0.7236], ["O", 0.9585, 0.7326, 0.8451], ["O", 0.0911, 0.8597, 0.7639], ["O", 0.3007, 0.8651, 0.8418], ["O", 0.6765, 0.3973, 0.6926], ["O", 0.2893, 0.6502, 0.8874], ["O", 0.3594, 0.1887, 0.6131], ["Pr", 0.5537, 0.4998, 0.7201], ["Pr", 0.8582, 0.4043, 0.9328], ["O", 0.6929, 0.9006, 0.7439], ["Pr", 0.4799, 0.2203, 0.9277], ["Pr", 0.1608, 0.2474, 0.8065], ["O", 0.6829, 0.4846, 0.8176]]}, "definitions": "The barrier for holes is the channel's valence edge less the insulator's, and that for electrons is the insulator's conduction edge less the channel's. By our own rule, the glass's valence edge passes over one filled level for every 20 anions, which in oxides usually puts it 0.2 to 0.7 eV under the highest, and with nitrogen can put it further. Its conduction edge passes over up to as many empty levels that are spread over fewer than ten atoms.", "notes_on_the_results": {"caveats": ["Half or more of this design's stacks partly crystallised, so its mean barriers aren't those of a wholly amorphous insulator."]}, "run_times": ["r²SCAN and HSE06 on the channel's crystal in our DFT code (8 atoms): 8 s on 16 vCPUs (Intel Xeon).", "melt, quench and vibrations of the glass with PET-MAD, 6 runs (91 atoms): 1,418 to 2,698 s each on 4 vCPUs (AMD EPYC).", "r²SCAN relaxation of the glass in our DFT code, 6 runs (91 atoms): 192 to 502 s each on 16 vCPUs (AMD EPYC, Intel Xeon).", "levels of the glass in our DFT code, once with HSE06 and twice with dielectric-dependent PBE0, 6 runs (91 atoms): 203 to 387 s each on 16 vCPUs (AMD EPYC, Intel Xeon).", "melt and quench of the insulator on the channel with PET-MAD, 10 runs (271 atoms): 1,052 to 3,157 s each on 16 vCPUs (AMD EPYC).", "r²SCAN relaxation of the stack in our DFT code, 10 runs (367 atoms): 281 to 550 s each on 16 vCPUs (AMD EPYC, Intel Xeon)."]}